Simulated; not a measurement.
{"property": "how strain changes a hop's barrier", "host": "zinc-blende BN", "formula": "BN", "defect": "an interstitial Hf", "symbol": "Hf_i", "method": "Plane-wave PAW DFT, in a supercell of 256 sites with one k-point away from Γ, Gaussian smearing of 0.01 eV and no symmetry, at 0 K and without vibrations, dispersion or spin–orbit coupling. The starts are the lowest form and the highest saddle of the lowest path for long-range travel that a search with elastic bands had found in r²SCAN, without strain and with an older build. r²SCAN relaxed the atoms to 0.005 eV/Å without strain, and to 0.01 at each strain of the series. The saddle, to twice those forces, came from a minimum-mode search that tested its curvature and order once but not its ends, and was mostly followed by relaxations across that mode and our own Newton steps along it. HSE06 and PBEsol each moved the atoms again, without strain. Each method has its own lattice and elastic constants, and its cutoff's middle is 570 eV in r²SCAN, 510 eV in HSE06 and 510 eV in PBEsol. Each relaxed cell was searched for lower electronic states. A strained one starts from the unstrained structure and magnetic order, so another form may come lower under strain. Dipoles come from the stress less the perfect supercell's, averaged over the defect's own symmetry. Charged formation energies have Kumagai and Oba's correction, with r²SCAN's static permittivity and its slope in the strain. Their dipoles take the band edge's own slope, in place of the program's estimated offset. A barrier is a plain difference of energies.", "known_error": "This kind missed its check against measurements. The main methods missed five measured migration volumes, all small, by 93% of their mean size on average. Only one was in a host with a gap, germanium, where r²SCAN has the right sign but over twice the size. No saddle's anisotropy was checked. A migration volume can depend on the supercell's size, mostly in oxides and Ge. In r²SCAN a larger supercell changed 13 of 77 migration volumes by over 10% and 0.5 Å³, with a median of 19% among those. Ten of them were among the 32 in oxides, and two among the five in Ge.", "definitions": "Strain and stress are positive in tension. The conventional cell's a lies along x and its b in the plane of x and y, and tensors are listed as xx, yy, zz, yz, xz and xy. The elastic dipole is minus the formation energy's slope in the strain, with the atoms' chemical potentials fixed. The relaxation volume is that energy's slope in the pressure, where 1 Å³ is 6.24 meV/GPa. It's the crystal's change of volume at a fixed number of sites. An atom's listed neighbours are only its nearest, and may leave out bonds that are over about a tenth longer. A charged defect's values depend on where its electrons go, and have the Fermi level tied to the valence band's top unless they name the conduction band. Where a strain splits either edge, dipoles and slopes take its mean. The barrier is the saddle's energy over the lowest form's, which needn't lie beside it, and leaves out the defect's formation. The migration dipole is the saddle's less the mean over the lowest form's orientations, and a positive migration volume means that pressure raises the barrier. Under biaxial strain the crystal is a film on the named plane with a free face, and under uniaxial stress a bar along the named direction with free sides, both by linear elasticity. Slopes are for the printed orientation under each equivalent plane or direction. The series takes at each sign the one that lowers the energy most, as if the defect could turn, and does so for the form and the saddle separately, so it gives the easiest copy of this hop, which needn't be enough for long-range travel. The barrier's slopes hold only while a strain splits the lowest form's orientations by less than kT.", "notes": ["In its lowest form the added Hf has taken a site of B, and the atom between the sites is the B that it ousted.", "This charge needn't be the stable one at a given Fermi level.", "The series changes the barrier by more than the margin at which the search met another form. No such rival was strained, so at the larger strains this needn't be the barrier to travel."], "host_crystal": {"space_group": "F-43m", "a_b_c_Å": {"r²SCAN": [3.61, 3.61, 3.61], "HSE06": [3.596, 3.596, 3.596], "PBEsol": [3.606, 3.606, 3.606]}, "volume_per_atom_Å3": {"r²SCAN": 5.88, "HSE06": 5.81, "PBEsol": 5.86}, "bulk_modulus_GPa": {"r²SCAN": 390, "HSE06": 404, "PBEsol": 386}, "elastic_constants_in_r²SCAN_GPa": {"C11": 823, "C12": 174, "C44": 467}, "band_gap_eV": {"r²SCAN": 5.0, "HSE06": 5.8, "PBEsol": 4.29}, "gap_under_pressure_meV_per_GPa": {"r²SCAN": 3.3, "HSE06": 3.3, "PBEsol": 2.7}}, "lowest_form": {"charge": 4, "net_spin_μB": 0, "structure_in_r²SCAN": {"point_group_within_0.04_Å": "3m", "in_words": "One Hf has 4 N at 1.89 to 1.94 Å and 12 B at 2.65 to 2.67 Å, and lies on a site of B, which in the perfect crystal has 4 neighbours at a mean 1.56 Å. One B lies between the sites, with 4 N at 1.42 to 1.52 Å. The host's other largest moves are N by 0.35 Å, N by 0.33 Å, N by 0.33 Å and N by 0.33 Å.", "nearest_atoms_Å": ["Hf -0.97 -0.97 0.97", "B 0.97 0.97 -0.97", "N 0.15 0.15 -0.15", "N 1.77 -0.04 -1.77", "N -0.04 1.77 -1.77", "N 1.77 1.77 0.04", "N -2.05 -2.05 -0.13", "N 0.13 -2.05 2.05", "N -2.05 0.13 2.05", "B 0.92 -1.09 -0.92", "B -1.09 0.92 -0.92", "B 0.92 0.92 1.09", "B -2.84 -2.84 0.94", "B -0.94 -2.84 2.84", "B -2.84 -0.94 2.84", "B -2.86 -0.99 -0.91", "B 0.91 -2.86 0.99", "B 0.91 -0.99 2.86", "B -2.86 0.91 0.99", "B -0.99 0.91 2.86"]}, "Bader_charges_and_volumes_in_r²SCAN": "Hf +2.32 e and 9.4 Å³; B +2.35 e and 1.1 Å³; the perfect host's B +2.26 e and 1.5 Å³; the perfect host's N -2.26 e and 10.3 Å³", "elastic_dipole_eV": {"r²SCAN": [60.8, 60.8, 60.8, 0.7, 0.7, -0.7], "HSE06": [61.5, 61.5, 61.5, 0.6, 0.6, -0.6], "PBEsol": [59.1, 59.1, 59.1, 0.3, 0.3, -0.3]}, "relaxation_volume_Å3": {"r²SCAN": 25.0, "HSE06": 24.4, "PBEsol": 24.5}, "relaxation_volume_with_the_Fermi_level_at_the_conduction_band_Å3": {"r²SCAN": 27.1, "HSE06": 26.5, "PBEsol": 26.3}}, "saddle": {"charge": 4, "net_spin_μB": 0, "structure_in_r²SCAN": {"point_group_within_0.04_Å": "1", "in_words": "One Hf lies between the sites, with 4 N at 1.86 to 2.10 Å, 4 B at 2.14 to 2.26 Å, 2 N at 2.29 to 2.30 Å, 1 N at 2.46 Å and 2 B at 2.58 to 2.61 Å. One B lies between the sites, with 2 N at 1.33 to 1.42 Å and 1 B at 1.76 Å. A site of B, which in the perfect crystal has 4 neighbours at a mean 1.56 Å, is empty, with 3 N at 1.65 to 1.77 Å and 1 N at 1.99 Å from its middle. The host's other largest moves are B by 0.67 Å, B by 0.66 Å, N by 0.49 Å and N by 0.45 Å.", "nearest_atoms_Å": ["B 0.69 -0.02 0.85", "Hf -0.86 0.26 -0.66", "N 1.09 -1.28 0.75", "N -0.53 0.66 1.16", "N 1.13 0.75 -1.10", "B 2.19 -0.17 1.77", "N -0.83 -1.46 -1.40", "N -2.70 0.87 -1.04", "B -1.50 -0.65 -2.50", "B -2.05 2.05 -0.39", "B 0.25 1.64 -2.06", "N -0.78 2.51 -1.08", "N -0.73 0.60 -2.94", "N -2.45 -1.07 0.66", "B -1.62 -0.27 1.78", "B -1.66 -2.16 -0.24"]}, "Bader_charges_and_volumes_in_r²SCAN": "Hf +2.24 e and 8.5 Å³; B +2.12 e and 1.8 Å³", "elastic_dipole_eV": {"r²SCAN": [61.4, 72.8, 75.3, 17.4, 14.4, -7.1], "HSE06": [62.6, 72.3, 74.1, 17.5, 14.3, -9.0], "PBEsol": [59.4, 69.2, 71.5, 16.3, 13.5, -6.9]}, "relaxation_volume_Å3": {"r²SCAN": 28.7, "HSE06": 27.6, "PBEsol": 27.7}, "relaxation_volume_with_the_Fermi_level_at_the_conduction_band_Å3": {"r²SCAN": 30.8, "HSE06": 29.7, "PBEsol": 29.4}}, "hop": {"largest_moves_between_its_ends": "B by (0.6, 0.2, -1.4) Å and Hf by (-1.0, 0.1, -0.1) Å", "barrier_eV": {"r²SCAN": 4.26, "HSE06": 4.47, "PBEsol": 3.99}, "migration_dipole_eV": {"r²SCAN": [0.7, 12.1, 14.6, 17.4, 14.4, -7.1], "HSE06": [1.3, 11.0, 12.8, 17.5, 14.3, -9.0], "PBEsol": [0.4, 10.2, 12.5, 16.3, 13.5, -6.9]}, "migration_volume_Å3": {"r²SCAN": 3.8, "HSE06": 3.3, "PBEsol": 3.2}, "slopes_of_the_barrier": {"meV_per_%_of_biaxial_strain": {"(0 0 1)": {"r²SCAN": -67, "HSE06": -66, "PBEsol": -49}, "(0 1 0)": {"r²SCAN": -102, "HSE06": -92, "PBEsol": -83}, "(1 0 0)": {"r²SCAN": -264, "HSE06": -232, "PBEsol": -225}}, "meV_per_%_of_strain_under_uniaxial_stress": {"[1 1 0]": {"r²SCAN": 36, "HSE06": 55, "PBEsol": 43}, "[1 -1 0]": {"r²SCAN": -104, "HSE06": -122, "PBEsol": -93}, "[1 0 -1]": {"r²SCAN": 92, "HSE06": 95, "PBEsol": 92}, "[0 1 1]": {"r²SCAN": -306, "HSE06": -290, "PBEsol": -275}, "[0 1 -1]": {"r²SCAN": 40, "HSE06": 56, "PBEsol": 47}, "[1 0 1]": {"r²SCAN": -194, "HSE06": -188, "PBEsol": -175}}}, "classical_rates_with_an_assumed_prefactor_of_1e13_per_s": {"at_400_°C": {"log10_of_hops_per_s": {"r²SCAN": -18.9, "HSE06": -20.5, "PBEsol": -16.9}, "factor_at_1_GPa_of_pressure": {"r²SCAN": 0.67, "HSE06": 0.7, "PBEsol": 0.71}, "range_of_the_methods_in_decades": 3.6}}}, "agreement_of_the_methods": "Each of the defect's volumes and slopes has 3 methods. Of the 14 that aren't close to zero, they agree on every sign, and their range is a median 13% of the largest size.", "series_in_r²SCAN": {"hydrostatic_pressure": {"volume_change_%": [-1.5, 0.0, 1.5], "pressure_GPa": [6.04, 0.0, -5.69], "lowest_form": {"mean_distance_from_Hf_to_its_4_nearest_N_Å": [1.894, 1.9, 1.907]}, "saddle": {"mean_distance_from_Hf_to_its_3_nearest_N_Å": [1.905, 1.914, 1.922]}, "barrier_eV": [4.39, 4.255, 4.116]}, "biaxial_strain_on_(0 0 1)_unless_another_is_named": {"strain_%": [-2.0, -1.0, 0.0, 1.0, 2.0], "stress_GPa": [-19.91, -9.59, 0.0, 8.9, 17.17], "volume_change_per_unit_strain": 1.58, "lowest_form": {"mean_distance_from_Hf_to_its_4_nearest_N_Å": [1.886, 1.893, 1.9, 1.908, 1.915]}, "saddle": {"plane": ["(0 0 1)", "(0 0 1)", null, "(1 0 0)", "(1 0 0)"], "mean_distance_from_Hf_to_its_3_nearest_N_Å": [1.898, 1.906, 1.914, 1.923, 1.931]}, "barrier_eV": [4.37, 4.318, 4.255, 3.983, 3.699]}, "uniaxial_stress_along_[1 1 0]_unless_another_is_named": {"strain_%": [-1.0, 0.0, 1.0], "stress_GPa": [-9.6, 0.0, 8.99], "volume_change_per_unit_strain": 0.79, "lowest_form": {"direction": ["[1 1 0]", null, "[1 -1 0]"], "mean_distance_from_Hf_to_its_4_nearest_N_Å": [1.897, 1.9, 1.904]}, "saddle": {"direction": ["[1 0 -1]", null, "[0 1 1]"], "mean_distance_from_Hf_to_its_3_nearest_N_Å": [1.913, 1.914, 1.922]}, "barrier_eV": [4.175, 4.255, 3.957]}}, "run_times": ["r²SCAN relaxation and search for lower states of the perfect supercell, in the DFT code (256 atoms): 100 s on 8 vCPUs (AMD EPYC).", "r²SCAN relaxation and search for lower states, in the DFT code (257 atoms): 276 s on 8 vCPUs (AMD EPYC 9755).", "r²SCAN relaxations and searches for lower states under strain of the perfect supercell, in the DFT code, 7 runs (256 atoms): 153 to 431 s each on 8 vCPUs (AMD EPYC).", "r²SCAN relaxations and searches for lower states under strain, in the DFT code (257 atoms): 1,945 s on 8 vCPUs (AMD EPYC 9755).", "r²SCAN saddle search and search for lower states, in the DFT code (257 atoms): 760 s on 8 vCPUs (AMD EPYC 9755).", "r²SCAN saddle searches and searches for lower states under strain, in the DFT code (257 atoms): 2,269 s on 8 vCPUs (AMD EPYC 9755).", "HSE06 relaxation and search for lower states of the perfect supercell, in the DFT code (256 atoms): 29 s on one H200.", "HSE06 relaxation and search for lower states, in the DFT code (257 atoms): 34 s on one H100.", "HSE06 saddle search and search for lower states, in the DFT code (257 atoms): 30 s on one H100.", "PBEsol relaxation and search for lower states of the perfect supercell, in the DFT code (256 atoms): 63 s on 8 vCPUs (AMD EPYC).", "PBEsol relaxation and search for lower states, in the DFT code (257 atoms): 114 s on 8 vCPUs (AMD EPYC 9755).", "PBEsol saddle search and search for lower states, in the DFT code (257 atoms): 590 s on 8 vCPUs (AMD EPYC 9755)."]}